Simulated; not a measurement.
{"material": "amorphous Zn₅₆Ge₃₀W₁₄ oxide", "nominal_atomic_percent": {"Ge": 11.63, "O": 61.24, "W": 5.43, "Zn": 21.71}, "how_its_cells_were_made": "The learned potential PET-MAD-S 1.6 cooled 6 melts of about 100 atoms (starting temperature 3000 to 3500 K) at 66 to 77 K/ps, with its pressure corrected to DFT's, to 45% of their starting temperature, and then to 300 K in a few ps. VASP, in r²SCAN+rVV10 without spin, then relaxed each glass's atoms and volume at 0 K. Springs kept the hot anions from pairing. So fast a quench leaves more disorder than a real glass has, and the composition may really crystallise or unmix.", "cell": "Number 6 of 6. One cell's values scatter about the glass's.", "atoms_in_the_cell": {"Ge": 12, "O": 61, "W": 5, "Zn": 22}, "structure": {"method": "A learned potential's quench, last relaxed in r²SCAN+rVV10 by our DFT code.", "cubic_cell_side_angstrom": 10.965, "positions_angstrom": {"Ge": [[3.51, 7.23, 7.23], [0.89, 8.72, 1.46], [8.38, 10.2, 5.8], [0.24, 5.62, 8.26], [8.49, 3.99, 8.47], [4.87, 9.33, 3.23], [6.25, 2.08, 7.22], [2.04, 4.22, 10.5], [9.57, 6.1, 1.37], [3.3, 10.12, 0.49], [2.34, 9.27, 5.21], [5.65, 1.32, 4.02]], "O": [[1.38, 5.27, 7.02], [9.52, 9.46, 7.0], [8.97, 2.97, 9.79], [5.3, 6.36, 9.92], [8.5, 6.02, 10.91], [5.89, 8.01, 3.73], [8.67, 9.09, 4.5], [10.1, 1.13, 0.94], [1.81, 10.41, 1.45], [0.65, 9.71, 5.3], [2.63, 7.24, 8.73], [0.51, 4.76, 9.76], [5.44, 3.62, 7.4], [10.39, 9.45, 2.31], [0.09, 6.92, 0.96], [8.67, 6.74, 2.73], [6.76, 9.93, 6.31], [1.21, 2.24, 3.3], [1.6, 5.0, 3.68], [10.7, 7.26, 8.47], [3.24, 10.31, 6.24], [7.77, 4.2, 4.66], [10.28, 0.67, 8.54], [2.63, 3.12, 5.74], [1.08, 1.05, 6.57], [3.85, 3.36, 2.07], [9.19, 0.8, 5.88], [4.93, 8.24, 7.15], [10.85, 9.37, 10.89], [9.95, 4.4, 1.67], [2.68, 5.52, 0.54], [9.66, 4.98, 7.65], [5.51, 3.44, 10.88], [10.24, 6.83, 5.29], [6.84, 1.12, 8.58], [10.28, 3.39, 5.07], [1.21, 9.75, 8.13], [4.26, 5.7, 6.87], [3.55, 1.09, 0.88], [1.34, 7.86, 2.98], [4.71, 1.09, 7.42], [6.84, 8.17, 0.21], [7.13, 5.05, 8.84], [8.45, 10.43, 10.34], [3.23, 9.44, 3.71], [8.02, 10.03, 1.86], [2.45, 7.59, 5.81], [7.48, 6.6, 6.09], [3.98, 1.54, 4.25], [2.36, 8.4, 0.24], [1.27, 2.9, 0.42], [3.96, 10.17, 9.85], [8.0, 2.93, 7.12], [7.72, 7.71, 8.62], [6.65, 1.78, 5.42], [6.17, 2.23, 2.6], [8.62, 1.87, 3.48], [3.19, 3.92, 9.22], [5.99, 0.87, 0.29], [4.7, 9.44, 1.47], [5.99, 10.62, 3.66]], "W": [[7.11, 6.87, 10.0], [9.53, 10.41, 0.83], [8.62, 2.65, 5.0], [0.05, 10.7, 7.24], [5.0, 2.31, 1.16]], "Zn": [[10.56, 8.46, 4.14], [1.76, 6.14, 2.14], [5.12, 4.41, 9.26], [3.05, 4.17, 7.24], [3.51, 6.96, 10.45], [1.05, 6.02, 5.24], [2.94, 3.34, 3.79], [1.68, 1.4, 1.68], [4.95, 10.14, 7.13], [8.62, 5.96, 4.6], [5.19, 0.59, 9.46], [7.72, 8.45, 2.95], [8.58, 1.09, 9.29], [6.31, 8.07, 5.71], [9.23, 7.39, 7.06], [1.03, 8.35, 9.46], [6.22, 5.33, 6.78], [6.51, 10.05, 0.59], [3.23, 1.3, 6.12], [10.29, 3.08, 0.21], [0.15, 3.81, 3.05], [0.9, 2.33, 5.23]]}}, "density": {"method": "The volume that VASP's r²SCAN+rVV10 gave after the learned potential's quench.", "known_error": "It was 4% from the measured density (root mean square) in 45 oxide glasses and dense films.", "g_per_cm3": 5.3}, "thermal_conductivity": {"method": "Calculated by the harmonic theory of Allen and Feldman, in r²SCAN+rVV10 without spin, by our plane-wave PAW DFT code. That relaxed the cell's atoms again at its volume, to 0.003 eV/Å, and found its force constants by perturbation theory, at 500 eV and Γ. They were interpolated to 4×4×4 wavevectors, with the long-ranged forces of the Born charges. A mode's diffusivity sums its couplings to the others by the heat flux, and we gave that sum's delta function a Gaussian's standard deviation of 1 meV, which is four spacings of the lower half of the modes. The modes have Bose–Einstein statistics, and the structure is frozen at every temperature. Anharmonicity, the long free paths of sound waves, any electrons' heat and a film's interfaces are left out.", "known_error": "It usually reads low, and it failed its check on films. For about 55 bulk oxide glasses at room temperature, it gave a median 0.8 of the measured value, and 0.65 to 1.1 for eight in ten. About a quarter of those were measured as diffusivities, which we multiplied by our own heat capacities. For 19 oxide and nitride films the median was 0.8 too, but that range was 0.5 to 1.6, and it predicted the changes between one laboratory's films no better than assuming none. In–Zn and In–Ga–Zn oxides read 0.45 to 0.75, and no oxide of Hf or Zr could be checked. Other temperatures are nearly unchecked, and the cold values can be much lower still, as Si₃N₄'s was at 100 K.", "at_300_k_w_per_m_k": 0.625, "along_x_y_and_z_at_300_k_w_per_m_k": [0.688, 0.623, 0.563], "by_temperature_w_per_m_k": {"100 K": 0.376, "150 K": 0.479, "200 K": 0.546, "250 K": 0.592, "300 K": 0.625, "400 K": 0.666, "500 K": 0.69, "600 K": 0.704}}, "dielectric_response": {"method": "Perturbation theory in r²SCAN+rVV10 by our DFT code, on a shifted 2×2×2 mesh, with the ions' part from the harmonic modes at Γ. One soft mode can dominate that part in a cell.", "known_error": "These weren't themselves checked against measurements. In 356 oxide cells both constants were a median 2% above those of a method in VASP, whose static constant erred by about 25% against measured oxides. That one was 1.6 to 1.8 times too high for five of nine films with much La or Zr, and only 0.4 to 0.6 of the four highest measured constants, those of Nb₂O₅, SrTa₂O₆, LaLuO₃ and a bismuth borate.", "electronic_dielectric_constant": 3.56, "static_dielectric_constant": 10.8, "mean_born_charges_e": {"Ge": 3.42, "O": -1.9, "W": 5.14, "Zn": 2.23}}, "run_times": ["r²SCAN+rVV10 relaxation, perturbation theory with a field and Allen–Feldman sums in our DFT code (100 atoms): 549 s on 16 vCPUs (AMD EPYC)."]}